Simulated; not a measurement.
{"film": "Rh", "face": "Rh(211)", "precursor": "Rh(acac)(cod)", "co_reactants": ["B2H6"], "abbreviations": {"Hacac": "acetylacetone (enol), C5H8O2", "acac": "acetylacetonate, C5H7O2", "cod": "1,5-cyclooctadiene, C8H12"}, "about": "A calculated cycle of thermal atomic layer deposition (ALD), in growth on one face of the film itself, so it says nothing of nucleation on another material. Its values are calculated, and use a measurement only where they say so. The precursor and the process may never have been tried, and volatility wasn't calculated. * marks an adsorbed species, (g) a gas and (s) a solid. Formulas show which atoms are joined, and no multiple bonds.", "caveat": "In rev-vdW-DF2's tests of this slab with Cl, CO and an adatom, a finer k-mesh than the energies' moved an energy of adsorption by up to 0.02 eV (1.3%), a wider cell (where the site was the same) by 0.006 eV (0.4%), and more held layers by 0.03 eV (1.7%), where the percentages are of those energies' mean size. The clean slab has no moment in rev-vdW-DF2, but r²SCAN+rVV10 has a magnetic state that is 2 meV an atom lower, which isn't used.", "series": ["Thermal ALD on Rh(211) with B2H6, in which the metal's precursor changes", "Thermal ALD on Rh(211) from Rh(acac)(cod), in which the co-reactant changes", "Thermal ALD from Rh(acac)(cod) and B2H6, in which the film or its face changes"], "conditions": "Rh(acac)(cod) at 10 Pa for 2 s, then B2H6 at 100 Pa for 10 s, each followed by 5 s in vacuum. Single BH3 units are in equilibrium with larger molecules, which are taken to land as such units with no barrier.", "method": {"slab": "The slab was cut from the crystal at rev-vdW-DF2's lattice (a = 3.811 Å), and is 8.4 Å thick, with its lowest 50% of atoms held. It has (111) terraces three atoms wide, between (100) steps.", "dft": "Plane-wave PAW DFT in our DFT code. Each adsorbed fragment and each step was calculated alone on a slab about 11 to 14 Å wide. Learned potentials proposed poses and paths, and rev-vdW-DF2 gave the structures and the adsorbates' harmonic vibrations. r²SCAN+rVV10, optB88-vdW and RPBE are single points on those. optB88-vdW is close kin to rev-vdW-DF2, so their agreement shows little. RPBE has no dispersion, and can leave a molecule unbound on those structures, which acts as a false barrier to its landing, so its kinetics means little for bulky precursors.", "network": "The steps were listed by rule: the loss of each ligand, the scissions of small fragments, chosen transfers of H and of ligands, and the ways to volatile products. A step outside that list may be faster. A metal complex or silane that any of our cycles doses is taken only in the pose in which it lands, even where a step makes it on the face. Some have a form that is lower by 0.2 to about 2 eV, so such a step can be far too slow. A larger ligand breaks down only by the one or two routes that a rough search with the learned potential PET-MAD found easiest, and takes H in one order. That choice matters: for one Ru precursor, adding other cycles' carbon fragments cut the growth 7 to 600 times, and the precursor's own deposition thousands of times.", "rates": "Harmonic transition-state theory, on the adsorbates' own modes less a saddle's lowest, with those under 50 cm⁻¹ raised to that, and ideal gases with their full entropy. There's no tunnelling, and equivalent paths count once. Diffusion and a molecule's landing in its adsorbed state are assumed to have no barrier. An atom joins or leaves a solid, with no barrier, as a bare adatom. On a flat face a lone one usually lies well above the solid, so the last ligand may leave more easily at a real step or island. A metal atom can also do so with one of the face's O, as at a kink, and in a further run with one halogen. Either can give etching, which may or may not be real. Where DFT's layers of a compound film's own elements, or of Al or Zn, gather into islands, atoms also pass straight between those and the solids, which can speed etching as well as growth, though a step's values are a lone adatom's. Other atoms first have to leave theirs.", "simulation": "Our own mean-field rate equations, with 15 sites a nm² and nothing fitted to measurements, ran from the clean face for up to 100 cycles. Residues can go on building up for thousands, so even a growth that isn't marked as still changing may later fall, or stop. By-products never return, one with a metal, Si or B but no C or H leaves no faster than its vapour pressure in that functional allows (where it isn't also a reactant, and the calculated solids and 100 Pa of O2 can make it up; RPBE's is often many powers of ten above the others', and can give false etching), and the face keeps its structure. In a cycle, residues stay on top and block the face, and a solid that their chemical potentials favour is only noted. The precursor was also run by itself, on the steps that all its cycles on this face share, and once more with its metal's carbides, nitrides, oxides and phosphides free to grow and one atomic layer of the film within reach. Any carbon of its own can also become graphite, with no barrier, in a third such run, and in no other. In those three its own O, and its N except on a nitride, are crowded as its other fragments are. No other solid has a surface of its own, so the model can miss the growth of an oxide that ends a real window. The cycles ended sooner only where they repeated exactly, or were very slow to integrate. Any others are marked as still changing if their deposit varied by over 5% plus 0.005 atoms a nm² in the last 30, unless they swing. A swing's mean can depend on the time steps. Si or B that nothing takes up stays adsorbed, so its dose limits itself by assumption. Bare foreign adatoms that are under 1e-20 a site name no solid, unless the face also holds islands of them, or bare carbon chains.", "crowding": "A fragment's binding weakens as in DFT's layers of it, or of one with the same two or more atoms other than H, and steeply beyond the densest, which a small cell can make too sharp for a large ligand. Any other, and NH3, is raised by the layer's spreading pressure times its van der Waals footprint, and if it's volatile by at most its binding. Any attraction in DFT's layers is left out, unless single atoms gather into islands. A gas with a calculated vapour pressure counts as volatile above 1e-4 Pa, a sharp switch that can itself start or stop the growth. Only this cycle's own layers lend their curves, so another cycle on this face may crowd the same fragment differently. A molecule that may lie on top of the layer takes almost no room, so one that evaporates slowly can pile up past a layer. A metal complex's saddle is raised as its reactants are, and any other by the mean of its two sides. There are no hydrogen bonds between unlike species, so NH3 and H2O are hindered too much. In 5678 of our rev-vdW-DF2 calculations of a fragment or a saddle in a layer of another, made after this rule was chosen, the mean rise was 0.52 eV, and 0.80 eV by this rule, whose mean error was 0.50 eV (77% of the rises' mean size). 40% of those layers were of O, CO, Cl or F, and 75% on pure metals. A full layer can jam, since a step's products need their whole size in it, which can give a false lack of growth. Growth can be very sensitive to those sizes: making one residue 7% smaller cut one cycle's a hundredfold, and giving fragments that differ only in H their own sizes, in place of one, moved some onsets by over 200 K, in several functionals alike. The model also assumes that H crowds only H, that bare metal atoms crowd only each other, that a co-reactant's own O, N, halogen, Si, B, Al or Zn species crowd only each other (but for O beside a halide or oxide precursor), and that all the rest crowd each other. In DFT's layers those groups do crowd each other. The assumption stands in for a real layer's defects and for reactions on top of it, so the groups' amounts can add up to more than a real face holds. One further run has a single group. Where a layer was calculated in two cells, and its lone fragment binds more strongly in the wider one than in the narrower, that gain is left out, as is any smaller repulsion. B with one or two H or halogens and no layer of its own is assumed to be crowded as B is, since by its footprint a full layer of B could never leave."}, "checks_against_measurements": ["This model missed our pass mark against published processes (70% of each outcome right, and temperatures within 50 K, better than guessing their median and 75% in order). So did an earlier version, whose cases guided its changes. It ran at its own doses, on flat faces, and is fitted to no case, but wasn't built blind to any. Growth counted, self-limited or not, at any temperature that the paper tried, unless one foreign solid stayed favoured. The figures are rev-vdW-DF2's. Its new cases are too few for a pass. Of 6 processes that grew the metal, it grew it in 3, but all of those are just old cases with one more dose. In 6 that grew an oxide or a nitride, it grew no metal, but nothing else either. For 7 precursors, its temperatures of decomposition were a mean 219 K from the published ones (42% of the absolute temperature; +162 K with its sign), or 120 K (23%; +40 K) if their carbon can become graphite, against 85 K for guessing their median. Many of the published ones are only upper bounds, and one is disputed. On the old cases, which are no test of the changes, it grew the metal in 19 of the 24 that did (RPBE in 4, and rev-vdW-DF2 in 2 if every adsorbate crowds every other), and wrongly in 3 of the 11 that didn't. It was off by 78 K (16%; +58 K) in 18 lowest reported temperatures of growth, against 47 K for guessing, and by 267 K (50%; +255 K) in 8 of decomposition, or 126 K (24%; +37 K) with graphite, against 86 K. Temperatures outside 50 to 650 °C count as those ends, and without graphite 9 of the 15 precursors didn't decompose below 650 °C. Most of the processes that grew the metal burn the ligands of Ru, Rh or Ir, and none confirms the model's growth from a chloride, or of a silicide or an aluminide.", "Against the tabulated enthalpies of 26 whole reactions of 12 precursors (halides, carbonyls and RuO₄), for each molecule of precursor, the mean absolute error was 1.57 eV (47% of the mean size) in rev-vdW-DF2, 1.59 (47%) in r²SCAN+rVV10, 1.94 (57%) in optB88-vdW and 1.76 (52%) in RPBE. Every one was too far uphill in every method, so the methods' spread doesn't show this error. VASP repeated three of them in all but RPBE, and was a further 0.05 to 0.36 eV uphill (2% to 13% of the error). In rev-vdW-DF2, 93 differences between them of over 0.3 eV (5.1 on average) were 15% off, and 95% had the right sign. So rev-vdW-DF2 missed our pass mark (0.5 eV and 15%). For 3 that burn two precursors' ligands, the mean absolute error was 5.53 eV (8.9% of the mean size) in rev-vdW-DF2, 4.46 (7.1%) in r²SCAN+rVV10, 5.67 (9.1%) in optB88-vdW and 4.88 (7.8%) in RPBE. So rev-vdW-DF2 missed our pass mark (the same).", "Against 15 barriers of small molecules on Ru, Rh, Ir and NiAl, derived from measurements (three are those of functionals that match molecular beams, one of them RPBE), the mean absolute error was 0.41 eV (46% of the mean size) in rev-vdW-DF2, 0.50 (55%) in r²SCAN+rVV10, 0.35 (39%) in optB88-vdW and 0.16 (18%) in RPBE. On average rev-vdW-DF2 put the 7 from the gas 0.56 eV (77%) too low, the 5 splittings on the surface 0.29 eV (31%) too low and the 3 recombinations 0.28 eV (22%) too high. In rev-vdW-DF2, 29 differences between them of over 0.2 eV (0.87 on average) were 58% off, and 86% had the right sign. So rev-vdW-DF2 missed our pass mark (0.2 eV and 25%, with differences under 50% off and 85% right in sign). RPBE met it. Trends between faces are barely tested. No measured case had a halogen, a precursor or a large ligand, or was on Mo or a silicide.", "Against 9 binding energies of H, O and small molecules on Ru, Rh and Ir, derived from measurements, the mean absolute error was 0.33 eV (29% of the mean size) in rev-vdW-DF2, 0.49 (43%) in r²SCAN+rVV10, 0.33 (29%) in optB88-vdW and 0.29 (25%) in RPBE. In rev-vdW-DF2, all of them were too strong. RPBE's error is mostly that of NH₃ and two alkanes, which it binds too weakly or not at all. In rev-vdW-DF2, 7 differences between them of over 0.2 eV (0.61 on average) were 25% off, and 100% had the right sign. So rev-vdW-DF2 missed our pass mark (0.2 eV and 25%, with differences under 50% off and 85% right in sign). Trends between faces are barely tested. No measured case had a halogen, a precursor or a large ligand, or was on Mo or a compound."], "this_network": {"fragments": 107, "steps": {"with a saddle": 138, "with no saddle on their lowest proposed path": 2, "with an estimated top": 1}, "layers": 14}, "how_steps_are_given": "Each functional's list is the reaction energy and the barrier (electronic, in eV), and log10 of the rate constant per second at 200, 300 and 400 °C. All are for the bare face, and count from reactants that lie apart, so crowding changes them. A rate is the constant times each reactant's coverage, and a landing's is for one site at its dose's pressure. The bonds and the prefactor are rev-vdW-DF2's, and the prefactor goes with the electronic barrier at 300 °C. The lists of fastest steps rank only scissions, chosen transfers and desorption, and not additions or most other reverse steps, which may be faster.", "cycle": {"simulation": "rev-vdW-DF2's at 400 °C", "outcome": "no growth of Rh, with solid B favoured", "route": "A closed route for one unit of film, which doesn't run at any useful rate. It's pieced together from the commonest steps in any of that simulation's cycles, with a preference for taking up a co-reactant and for ordinary by-products. On balance this route takes up no B2H6.", "net": {"reaction": "Rh(acac)(cod)(g) → Rh(s) + cod(g) + 4/5 Hacac(g) + 3/10 C2H2(g) + 2/5 CO(g)", "electronic energy, and free energy at 200, 300 and 400 °C with each gas at 1 bar, in eV": {"rev-vdW-DF2": [1.33, -0.09, -0.37, -0.64], "r²SCAN+rVV10": [1.57, 0.15, -0.13, -0.4], "optB88-vdW": [1.35, -0.08, -0.35, -0.62], "RPBE": [0.97, -0.46, -0.73, -1.0]}, "agreement": "The functionals agree on the sign at 300 °C, where they differ by up to 0.60 eV, or 152% of its mean size.", "by_other_methods": {"about": "Enthalpy at 298 K, partly from measurement. The gases and the solid's free atoms are in each method, in Gaussians, with rev-vdW-DF2's vibrations. The atoms condense by their elements' measured enthalpies of sublimation (CRC Handbook, 2000), and a compound forms from its elements in rev-vdW-DF2. It has no spin–orbit coupling, whose lowering of a heavy atom would put deposition further downhill. No rate or simulation uses it. Against the tabulated enthalpies of 12 reductions of gaseous halides and oxides by H₂, the mean absolute error was 0.46 eV (20% of the mean size) in ωB97M-V, 0.55 (23%) in ωB97M(2) and 0.35 (15%) in CCSD(T). So ωB97M-V missed our pass mark (0.5 eV and 15%). On the 26 reactions by which the slabs' methods were checked, the mean absolute error was 0.72 eV (21% of the mean size) in ωB97M-V, 0.85 (25%) in ωB97M(2) and 0.32 (9.4%) in CCSD(T). On the 3 that burn ligands, the mean absolute error was 1.68 eV (2.7% of the mean size) in ωB97M-V, 1.68 (2.7%) in ωB97M(2) and 0.32 (2.1%) in CCSD(T) (on the 1 that gave a value). No scored case had Rh or Ir.", "enthalpy_at_25_°C_eV": {"CCSD(T)": 0.99, "ωB97M-V": 0.58, "ωB97M(2)": 1.17}}}, "doses": [{"dose": "Rh(acac)(cod)", "sum": "Rh(acac)(cod)(g) → Rh(s) + cod(g) + 4/5 Hacac(g) + 3/10 C2H2(g) + 2/5 CO(g)", "steps": [{"step": "Rh(acac)(cod)(g) → Rh(acac)(cod)*", "rev-vdW-DF2": [-3.51, 0.0, 3.7, 3.6, 3.6], "r²SCAN+rVV10": [-4.26, 0.0, 3.7, 3.6, 3.6], "optB88-vdW": [-3.45, 0.0, 3.7, 3.6, 3.6], "RPBE": [-0.16, 0.0, -0.2, -0.6, -0.8]}, {"step": "Rh(acac)(cod)* → Rh(acac)* + cod*", "note": "Its top is the highest of several saddles.", "rev-vdW-DF2": [-0.59, 0.58, 7.3, 8.4, 9.2], "r²SCAN+rVV10": [-0.56, 0.65, 6.5, 7.8, 8.7], "optB88-vdW": [-0.63, 0.45, 8.6, 9.5, 10.2], "RPBE": [-0.93, 0.35, 9.7, 10.4, 10.9], "bonds_at_the_saddle": "Rh–C 2.27 Å", "log10_prefactor": 13.5}, {"step": "cod* → cod(g)", "rev-vdW-DF2": [2.73, 2.73, -10.5, -5.5, -2.0], "r²SCAN+rVV10": [3.17, 3.17, -15.2, -9.4, -5.3], "optB88-vdW": [2.69, 2.69, -10.1, -5.2, -1.7], "RPBE": [0.95, 0.95, 8.3, 10.1, 11.2], "log10_prefactor": 18.5}, {"step": "Rh(acac)* → Rh* + acac*", "times": "4/5", "rev-vdW-DF2": [0.02, 0.54, 7.6, 8.5, 9.2], "r²SCAN+rVV10": [0.03, 0.55, 7.5, 8.5, 9.1], "optB88-vdW": [0.01, 0.52, 7.8, 8.8, 9.4], "RPBE": [-0.06, 0.63, 6.6, 7.7, 8.5], "bonds_at_the_saddle": "Rh–O 2.38 Å", "log10_prefactor": 13.3}, {"step": "Rh(acac)* → Rh(CH3C(O)CHC(CH2)O)* + H*", "times": "1/5", "rev-vdW-DF2": [-0.56, 0.42, 9.5, 10.0, 10.4], "r²SCAN+rVV10": [-0.66, 0.42, 9.6, 10.1, 10.5], "optB88-vdW": [-0.5, 0.51, 8.6, 9.3, 9.8], "RPBE": [-0.29, 0.55, 8.2, 9.0, 9.5], "bonds_at_the_saddle": "C–H 1.44 Å", "log10_prefactor": 13.8}, {"step": "Rh(CH3C(O)CHC(CH2)O)* → Rh* + CH3C(O)CHC(CH2)O*", "times": "1/5", "rev-vdW-DF2": [0.36, 1.07, 2.0, 4.0, 5.3], "r²SCAN+rVV10": [0.38, 1.02, 2.5, 4.3, 5.7], "optB88-vdW": [0.37, 1.06, 2.1, 4.0, 5.4], "RPBE": [0.27, 1.01, 2.6, 4.5, 5.8], "bonds_at_the_saddle": "Rh–O 3.00 Å", "log10_prefactor": 13.3}, {"step": "CH3C(O)CHC(CH2)O* → CH2C(O)CHC(CH2)O* + H*", "times": "1/5", "rev-vdW-DF2": [-0.23, 0.53, 8.3, 9.0, 9.6], "r²SCAN+rVV10": [-0.37, 0.48, 8.8, 9.4, 9.9], "optB88-vdW": [-0.19, 0.59, 7.7, 8.5, 9.2], "RPBE": [0.18, 0.84, 5.0, 6.4, 7.3], "bonds_at_the_saddle": "C–H 1.42 Å", "log10_prefactor": 13.7}, {"step": "CH2C(O)CHC(CH2)O* → CH2C(O)CHC(CH)O* + H*", "times": "1/5", "rev-vdW-DF2": [-0.08, 0.58, 8.1, 9.0, 9.6], "r²SCAN+rVV10": [-0.18, 0.55, 8.4, 9.3, 9.8], "optB88-vdW": [0.03, 0.69, 6.9, 8.0, 8.8], "RPBE": [0.11, 0.78, 6.0, 7.3, 8.1], "bonds_at_the_saddle": "C–H 1.61 Å", "log10_prefactor": 14.1}, {"step": "CH2C(O)CHC(CH)O* → CH2C(O)CHC(C)O* + H*", "times": "1/5", "rev-vdW-DF2": [-0.25, 0.59, 8.3, 9.2, 9.8], "r²SCAN+rVV10": [-0.29, 0.62, 8.0, 9.0, 9.6], "optB88-vdW": [-0.18, 0.69, 7.2, 8.3, 9.1], "RPBE": [-0.32, 0.57, 8.6, 9.4, 10.0], "bonds_at_the_saddle": "C–H 1.46 Å", "log10_prefactor": 14.4}, {"step": "CH2C(O)CHC(C)O* → CHC(O)CHC(C)O* + H*", "times": "1/5", "rev-vdW-DF2": [0.17, 0.86, 5.3, 6.6, 7.6], "r²SCAN+rVV10": [0.09, 0.85, 5.4, 6.7, 7.7], "optB88-vdW": [0.29, 0.99, 4.0, 5.6, 6.7], "RPBE": [0.39, 1.09, 2.9, 4.7, 6.0], "bonds_at_the_saddle": "C–H 1.61 Å", "log10_prefactor": 14.2}, {"step": "CHC(O)CHC(C)O* → CC(O)CHC(C)O* + H*", "times": "1/5", "rev-vdW-DF2": [-0.59, 0.54, 9.0, 9.8, 10.4], "r²SCAN+rVV10": [-0.66, 0.52, 9.1, 9.9, 10.4], "optB88-vdW": [-0.49, 0.62, 8.1, 9.0, 9.7], "RPBE": [-0.63, 0.51, 9.3, 10.0, 10.6], "bonds_at_the_saddle": "C–H 1.53 Å", "log10_prefactor": 14.5}, {"step": "CC(O)CHC(C)O* → CHC(C)O* + CCO*", "times": "1/5", "rev-vdW-DF2": [0.15, 1.38, 0.2, 2.7, 4.5], "r²SCAN+rVV10": [0.2, 1.6, -2.2, 0.8, 2.8], "optB88-vdW": [0.11, 1.29, 1.1, 3.5, 5.1], "RPBE": [-0.28, 1.0, 4.3, 6.1, 7.3], "bonds_at_the_saddle": "C–C 1.95 Å", "log10_prefactor": 14.8}, {"step": "CHC(C)O* → CCO* + CH*", "times": "1/5", "rev-vdW-DF2": [-0.44, 0.91, 4.3, 5.9, 7.1], "r²SCAN+rVV10": [-0.55, 0.96, 3.8, 5.5, 6.7], "optB88-vdW": [-0.31, 1.03, 3.0, 4.9, 6.2], "RPBE": [-0.28, 1.11, 2.2, 4.2, 5.6], "bonds_at_the_saddle": "C–C 1.88 Å", "log10_prefactor": 13.9}, {"step": "CCO* → CO* + C*", "times": "2/5", "rev-vdW-DF2": [-0.96, 0.45, 8.7, 9.5, 10.1], "r²SCAN+rVV10": [-1.08, 0.47, 8.5, 9.4, 10.0], "optB88-vdW": [-0.93, 0.45, 8.7, 9.5, 10.1], "RPBE": [-1.0, 0.44, 8.8, 9.6, 10.2], "bonds_at_the_saddle": "C–C 1.90 Å", "log10_prefactor": 13.5}, {"step": "CO* → CO(g)", "times": "2/5", "rev-vdW-DF2": [2.17, 2.17, -6.7, -2.8, -0.1], "r²SCAN+rVV10": [2.37, 2.37, -8.8, -4.5, -1.6], "optB88-vdW": [2.11, 2.11, -6.1, -2.3, 0.3], "RPBE": [1.76, 1.76, -2.3, 0.9, 3.0], "log10_prefactor": 16.3}, {"step": "CH* → C* + H*", "times": "1/5", "rev-vdW-DF2": [-0.16, 0.72, 6.8, 7.9, 8.7], "r²SCAN+rVV10": [-0.24, 0.72, 6.8, 7.9, 8.7], "optB88-vdW": [-0.09, 0.81, 5.8, 7.1, 8.0], "RPBE": [-0.11, 0.77, 6.2, 7.5, 8.3], "bonds_at_the_saddle": "C–H 1.37 Å", "log10_prefactor": 14.2}, {"step": "acac* + H* → Hacac*", "times": "4/5", "rev-vdW-DF2": [0.25, 0.98, 2.7, 4.4, 5.7], "r²SCAN+rVV10": [0.34, 1.08, 1.6, 3.6, 4.9], "optB88-vdW": [0.28, 1.02, 2.3, 4.1, 5.4], "RPBE": [0.22, 1.14, 1.0, 3.1, 4.5], "bonds_at_the_saddle": "O–H 1.37 Å", "log10_prefactor": 13.1}, {"step": "Hacac* → Hacac(g)", "times": "4/5", "rev-vdW-DF2": [2.0, 2.0, -2.4, 1.2, 3.7], "r²SCAN+rVV10": [2.43, 2.43, -6.9, -2.5, 0.5], "optB88-vdW": [2.03, 2.03, -2.6, 1.1, 3.6], "RPBE": [0.49, 0.49, 13.0, 13.1, 13.1], "log10_prefactor": 18.9}, {"step": "2 C* → C2*", "times": "3/10", "rev-vdW-DF2": [0.57, 2.02, -8.1, -4.4, -1.8], "r²SCAN+rVV10": [0.72, 2.25, -10.6, -6.4, -3.5], "optB88-vdW": [0.42, 1.91, -7.0, -3.4, -1.0], "RPBE": [0.5, 1.9, -6.9, -3.4, -0.9], "bonds_at_the_saddle": "C–C 1.93 Å", "log10_prefactor": 13.3}, {"step": "C2* + H* → CHC*", "times": "3/10", "rev-vdW-DF2": [-0.39, 0.66, 6.0, 7.2, 8.1], "r²SCAN+rVV10": [-0.32, 0.73, 5.3, 6.6, 7.6], "optB88-vdW": [-0.44, 0.67, 5.9, 7.2, 8.0], "RPBE": [-0.48, 0.65, 6.1, 7.3, 8.2], "bonds_at_the_saddle": "C–H 1.56 Å", "log10_prefactor": 13.1}, {"step": "CHC* + H* → C2H2*", "times": "3/10", "rev-vdW-DF2": [0.43, 0.64, 6.3, 7.5, 8.3], "r²SCAN+rVV10": [0.5, 0.68, 5.8, 7.1, 8.0], "optB88-vdW": [0.37, 0.65, 6.1, 7.3, 8.2], "RPBE": [0.44, 0.64, 6.2, 7.4, 8.3], "bonds_at_the_saddle": "C–H 1.55 Å", "log10_prefactor": 13.1}, {"step": "C2H2* → C2H2(g)", "times": "3/10", "rev-vdW-DF2": [3.15, 3.15, -16.0, -10.2, -6.2], "r²SCAN+rVV10": [3.5, 3.5, -19.7, -13.3, -8.8], "optB88-vdW": [2.98, 2.98, -14.2, -8.7, -4.9], "RPBE": [2.25, 2.25, -6.4, -2.3, 0.5], "log10_prefactor": 17.5}, {"step": "Rh* → Rh(s)", "reaction_energy_eV": {"rev-vdW-DF2": -0.4, "r²SCAN+rVV10": -0.39, "optB88-vdW": -0.38, "RPBE": -0.34}}]}]}, "competing_reactions": {"fastest_steps_of_each_reactant_and_ligand": {"Rh(acac)(cod)*": [{"step": "Rh(acac)(cod)* → Rh(cyclo[CCH2CH2CHCHCH2CH2CH])(acac)* + H*", "rev-vdW-DF2": [-0.44, 0.27, 11.4, 11.8, 12.0], "r²SCAN+rVV10": [-0.45, 0.3, 11.1, 11.5, 11.8], "optB88-vdW": [-0.32, 0.26, 11.4, 11.8, 12.1], "RPBE": [-0.3, 0.28, 11.3, 11.7, 12.0], "bonds_at_the_saddle": "C–H 1.59 Å", "log10_prefactor": 14.1}, {"step": "Rh(acac)(cod)* → Rh(cyclo[CH2CH2CHCHCH2CHCHCH])(acac)* + H*", "rev-vdW-DF2": [-0.77, 0.4, 10.0, 10.5, 10.9], "r²SCAN+rVV10": [-0.81, 0.38, 10.2, 10.7, 11.1], "optB88-vdW": [-0.8, 0.51, 8.9, 9.6, 10.2], "RPBE": [-0.84, 0.5, 8.9, 9.7, 10.2], "bonds_at_the_saddle": "C–H 1.46 Å", "log10_prefactor": 14.1}, {"step": "Rh(acac)(cod)* → Rh(cod)* + acac*", "rev-vdW-DF2": [-0.76, 0.23, 9.9, 10.3, 10.6], "r²SCAN+rVV10": [-0.7, 0.29, 9.2, 9.7, 10.1], "optB88-vdW": [-0.8, 0.22, 10.0, 10.4, 10.7], "RPBE": [-1.26, 0.25, 9.7, 10.1, 10.5], "bonds_at_the_saddle": "Rh–O 3.16 Å", "log10_prefactor": 12.3}, {"step": "Rh(acac)(cod)* → Rh(acac)(cod)(g)", "rev-vdW-DF2": [3.51, 3.51, -18.9, -12.2, -7.6], "r²SCAN+rVV10": [4.26, 4.26, -26.8, -18.8, -13.2], "optB88-vdW": [3.45, 3.45, -18.3, -11.7, -7.2], "RPBE": [0.16, 0.16, 13.0, 13.1, 13.1], "log10_prefactor": 18.6}], "BH3*": [{"step": "BH3* → BH2* + H*", "rev-vdW-DF2": [-0.42, 0.21, 11.9, 12.2, 12.5], "r²SCAN+rVV10": [-0.47, 0.23, 11.7, 12.1, 12.4], "optB88-vdW": [-0.35, 0.18, 12.2, 12.5, 12.7], "RPBE": [-0.34, 0.15, 12.5, 12.8, 13.0], "bonds_at_the_saddle": "B–H 2.03 Å", "log10_prefactor": 14.1}, {"step": "BH3* → BH3(g)", "rev-vdW-DF2": [2.74, 2.74, -12.5, -7.5, -3.9], "r²SCAN+rVV10": [3.06, 3.06, -16.0, -10.3, -6.3], "optB88-vdW": [2.51, 2.51, -10.2, -5.5, -2.2], "RPBE": [2.15, 2.15, -6.3, -2.3, 0.5], "log10_prefactor": 16.6}], "acac*": [{"step": "acac* → CH3C(O)CHC(CH2)O* + H*", "rev-vdW-DF2": [-0.22, 0.56, 7.7, 8.5, 9.0], "r²SCAN+rVV10": [-0.31, 0.52, 8.1, 8.8, 9.3], "optB88-vdW": [-0.15, 0.68, 6.4, 7.4, 8.2], "RPBE": [0.04, 0.82, 4.9, 6.2, 7.1], "bonds_at_the_saddle": "C–H 1.45 Å", "log10_prefactor": 13.4}], "cod*": [{"step": "cod* → cyclo[CH2CH2CHCHCH2CHCHCH]* + H*", "rev-vdW-DF2": [-0.4, 0.34, 10.2, 10.6, 10.9], "r²SCAN+rVV10": [-0.5, 0.29, 10.7, 11.0, 11.2], "optB88-vdW": [-0.35, 0.43, 9.2, 9.8, 10.2], "RPBE": [-0.14, 0.59, 7.5, 8.4, 9.0], "bonds_at_the_saddle": "C–H 1.37 Å", "log10_prefactor": 13.6}, {"step": "cod* → cyclo[CCH2CH2CHCHCH2CH2CH]* + H*", "rev-vdW-DF2": [-0.22, 0.4, 9.7, 10.2, 10.6], "r²SCAN+rVV10": [-0.31, 0.39, 9.8, 10.3, 10.6], "optB88-vdW": [-0.05, 0.56, 8.0, 8.8, 9.4], "RPBE": [0.02, 0.67, 6.9, 7.8, 8.5], "bonds_at_the_saddle": "C–H 1.57 Å", "log10_prefactor": 13.8}, {"step": "cod* → cod(g)", "values": "as above"}]}, "the_precursor_alone": {"about": "One dose and purge of the precursor on the clean face at 400 °C, in rev-vdW-DF2's simulation.", "gases_given_off_less_taken_up_per_nm2": {"H2(g)": 12, "CO(g)": 2.9, "Rh(acac)(cod)(g)": -1.4}, "left_on_each_nm2": {"CCHCC*": 2.7, "CCHC*": 1.1, "C*": 0.86, "C2*": 0.26, "CCHCHC*": 0.12}, "one_of_its_routes": "Rh(acac)(cod)(g) → Rh(s) + 2 CCHCC* + 2 CO(g) + 17/2 H2(g) + 3 C*", "steps": [{"step": "Rh(acac)(cod)(g) → Rh(acac)(cod)*", "values": "as above"}, {"step": "Rh(acac)(cod)* → Rh(cyclo[CCH2CH2CHCHCH2CH2CH])(acac)* + H*", "values": "as above"}, {"step": "Rh(cyclo[CCH2CH2CHCHCH2CH2CH])(acac)* → Rh(acac)* + cyclo[CCH2CH2CHCHCH2CH2CH]*", "rev-vdW-DF2": [-0.37, 0.07, 11.8, 11.9, 12.0], "r²SCAN+rVV10": [-0.42, 0.08, 11.7, 11.9, 12.0], "optB88-vdW": [-0.36, 0.06, 11.9, 12.1, 12.1], "RPBE": [-0.62, 0.04, 12.2, 12.3, 12.3], "bonds_at_the_saddle": "Rh–C 2.47 Å", "log10_prefactor": 12.6}, {"step": "cyclo[CCH2CH2CHCHCH2CH2CH]* → cyclo[CCH2CH2CHCHCHCH2CH]* + H*", "rev-vdW-DF2": [-0.31, 0.43, 9.3, 10.0, 10.4], "r²SCAN+rVV10": [-0.32, 0.47, 9.0, 9.7, 10.2], "optB88-vdW": [-0.29, 0.49, 8.8, 9.5, 10.0], "RPBE": [-0.15, 0.58, 7.8, 8.7, 9.3], "bonds_at_the_saddle": "C–H 1.46 Å", "log10_prefactor": 13.8}, {"step": "cyclo[CCH2CH2CHCHCHCH2CH]* → cyclo[CCCH2CH2CHCHCHCH2]* + H*", "rev-vdW-DF2": [-0.58, 0.37, 10.1, 10.6, 11.0], "r²SCAN+rVV10": [-0.76, 0.28, 11.1, 11.4, 11.7], "optB88-vdW": [-0.51, 0.46, 9.1, 9.8, 10.3], "RPBE": [-0.33, 0.65, 7.1, 8.2, 8.9], "bonds_at_the_saddle": "C–H 1.50 Å", "log10_prefactor": 13.9}, {"step": "cyclo[CCCH2CH2CHCHCHCH2]* → cyclo[CCCH2CH2CCHCHCH2]* + H*", "rev-vdW-DF2": [0.28, 0.83, 6.3, 7.5, 8.3], "r²SCAN+rVV10": [0.26, 0.84, 6.2, 7.5, 8.3], "optB88-vdW": [0.42, 0.99, 4.6, 6.1, 7.2], "RPBE": [0.66, 1.23, 2.1, 4.0, 5.4], "bonds_at_the_saddle": "C–H 1.62 Å", "log10_prefactor": 14.8}, {"step": "cyclo[CCCH2CH2CCHCHCH2]* → cyclo[CCCH2CHCCHCHCH2]* + H*", "rev-vdW-DF2": [-0.13, 0.61, 7.7, 8.7, 9.3], "r²SCAN+rVV10": [-0.19, 0.63, 7.5, 8.5, 9.2], "optB88-vdW": [-0.06, 0.69, 6.9, 8.0, 8.8], "RPBE": [-0.01, 0.71, 6.7, 7.8, 8.6], "bonds_at_the_saddle": "C–H 1.59 Å", "log10_prefactor": 14.1}, {"step": "Rh(acac)* → Rh(CH3C(O)CHC(CH2)O)* + H*", "values": "as above"}, {"step": "Rh(CH3C(O)CHC(CH2)O)* → Rh* + CH3C(O)CHC(CH2)O*", "values": "as above"}, {"step": "cyclo[CCCH2CHCCHCHCH2]* → cyclo[CCCH2CHCCCHCH2]* + H*", "rev-vdW-DF2": [-0.33, 0.27, 10.9, 11.3, 11.6], "r²SCAN+rVV10": [-0.38, 0.26, 11.0, 11.4, 11.6], "optB88-vdW": [-0.3, 0.31, 10.5, 11.0, 11.3], "RPBE": [-0.32, 0.29, 10.7, 11.1, 11.4], "bonds_at_the_saddle": "C–H 1.58 Å", "log10_prefactor": 13.7}, {"step": "cyclo[CCCH2CHCCCHCH2]* → CCHCH2CCCH2CHC*", "rev-vdW-DF2": [-0.37, 0.92, 4.0, 5.6, 6.8], "r²SCAN+rVV10": [-0.47, 0.91, 4.1, 5.7, 6.9], "optB88-vdW": [-0.29, 0.95, 3.6, 5.4, 6.6], "RPBE": [-0.28, 0.92, 3.9, 5.6, 6.8], "bonds_at_the_saddle": "C–C 1.94 Å", "log10_prefactor": 13.7}, {"step": "CH3C(O)CHC(CH2)O* → CH2C(O)CHC(CH2)O* + H*", "values": "as above"}, {"step": "CH2C(O)CHC(CH2)O* → CH2C(O)CHC(CH)O* + H*", "values": "as above"}, {"step": "CCHCH2CCCH2CHC* → CCHCH2CCCHCHC* + H*", "rev-vdW-DF2": [-0.51, 0.56, 8.4, 9.3, 9.9], "r²SCAN+rVV10": [-0.62, 0.53, 8.8, 9.6, 10.1], "optB88-vdW": [-0.47, 0.63, 7.6, 8.6, 9.3], "RPBE": [-0.52, 0.56, 8.4, 9.3, 9.9], "bonds_at_the_saddle": "C–H 1.52 Å", "log10_prefactor": 14.2}, {"step": "CH2C(O)CHC(CH)O* → CH2C(O)CHC(C)O* + H*", "values": "as above"}, {"step": "CCHCH2CCCHCHC* → CCH2CHC* + CCHCHC*", "rev-vdW-DF2": [-0.07, 1.6, -3.7, -0.7, 1.4], "r²SCAN+rVV10": [-0.24, 1.55, -3.2, -0.3, 1.7], "optB88-vdW": [0.0, 1.69, -4.6, -1.5, 0.7], "RPBE": [-0.09, 1.65, -4.2, -1.1, 1.0], "bonds_at_the_saddle": "C–C 1.97 Å", "log10_prefactor": 13.4}, {"step": "CH2C(O)CHC(C)O* → CHC(O)CHC(C)O* + H*", "values": "as above"}, {"step": "CHC(O)CHC(C)O* → CC(O)CHC(C)O* + H*", "values": "as above"}, {"step": "CC(O)CHC(C)O* → CHC(C)O* + CCO*", "values": "as above"}, {"step": "CCH2CHC* → CCHCHC* + H*", "rev-vdW-DF2": [-0.33, 0.63, 8.0, 8.9, 9.6], "r²SCAN+rVV10": [-0.41, 0.62, 8.1, 9.0, 9.6], "optB88-vdW": [-0.25, 0.74, 6.9, 8.0, 8.7], "RPBE": [-0.19, 0.75, 6.7, 7.8, 8.6], "bonds_at_the_saddle": "C–H 1.41 Å", "log10_prefactor": 14.4}, {"step": "CHC(C)O* → CCO* + CH*", "values": "as above"}, {"step": "CCHCHC* → CCHCC* + H*", "times": "2", "rev-vdW-DF2": [0.57, 1.16, 3.1, 5.0, 6.3], "r²SCAN+rVV10": [0.58, 1.22, 2.5, 4.5, 5.9], "optB88-vdW": [0.7, 1.3, 1.6, 3.7, 5.2], "RPBE": [0.71, 1.31, 1.5, 3.6, 5.2], "bonds_at_the_saddle": "C–H 1.64 Å", "log10_prefactor": 15.2}, {"step": "CCO* → CO* + C*", "times": "2", "values": "as above"}, {"step": "CO* → CO(g)", "times": "2", "values": "as above"}, {"step": "CH* → C* + H*", "values": "as above"}, {"step": "2 H* → H2*, with no saddle by assumption", "times": "17/2", "note": "Many starts of H2* fell apart as they relaxed on the learned potential PET-MAD, so the simulation lets it split and rejoin with no saddle, beside any path that has one. DFT didn't test that.", "reaction_energy_eV": {"rev-vdW-DF2": 0.54, "r²SCAN+rVV10": 0.6, "optB88-vdW": 0.52, "RPBE": 0.48}}, {"step": "H2* → H2(g)", "times": "17/2", "rev-vdW-DF2": [0.59, 0.59, 8.3, 9.3, 10.0], "r²SCAN+rVV10": [0.75, 0.75, 6.5, 7.8, 8.7], "optB88-vdW": [0.52, 0.52, 9.0, 9.8, 10.4], "RPBE": [0.38, 0.38, 10.5, 11.1, 11.5], "log10_prefactor": 14.4}, {"step": "Rh* → Rh(s)", "values": "as above"}]}, "by_thermodynamics": {"about": "Each reactant's most favourable overall reaction by itself or with the film, whatever its rate, among the calculated solids and this network's gases, by rev-vdW-DF2's free energy at 300 °C.", "Rh(acac)(cod)": {"reaction": "Rh(acac)(cod)(g) → Rh(s) + 29/4 C(s) + CO2(g) + 19/4 CH4(g)", "electronic energy, and free energy at 200, 300 and 400 °C with each gas at 1 bar, in eV": {"rev-vdW-DF2": [-4.42, -7.87, -8.51, -9.13], "r²SCAN+rVV10": [-4.42, -7.87, -8.51, -9.14], "optB88-vdW": [-4.48, -7.93, -8.57, -9.19], "RPBE": [-4.36, -7.81, -8.45, -9.07]}, "agreement": "The functionals agree on the sign at 300 °C, where they differ by up to 0.12 eV, or 1% of its mean size."}, "B2H6": {"reaction": "14/3 Rh(s) + B2H6(g) → 2/3 Rh7B3(s) + 3 H2(g)", "electronic energy, and free energy at 200, 300 and 400 °C with each gas at 1 bar, in eV": {"rev-vdW-DF2": [-1.69, -3.19, -3.42, -3.66], "r²SCAN+rVV10": [-1.69, -3.18, -3.42, -3.66], "optB88-vdW": [-1.39, -2.88, -3.12, -3.36], "RPBE": [-1.43, -2.92, -3.15, -3.4]}, "agreement": "The functionals agree on the sign at 300 °C, where they differ by up to 0.30 eV, or 9% of its mean size."}}, "decomposition_in_the_gas": {"method": "Single points in Gaussian bases in our DFT code, on PBE0-D3(BJ) structures, for the single steps that a search with the learned potential OrbMol-v2 found likeliest. Saddles have transition-state theory's rates, and bonds that break without one a ceiling, from rejoining at every collision. The rates are for 10 Pa of the vapour in 100 Pa of N2, and are forward ones alone, so less is lost where the products rejoin. Surfaces, chains and routes of several steps aren't counted, and can be far faster. Against 5 measured rates of silanes' and aluminium alkyls' eliminations at high pressure, the rates were off by a mean factor of 18.1 in ωB97M-V, 19.8 in PBE0-D3(BJ) and 86.0 in r²SCAN-D4. As free-energy barriers, in ωB97M-V, 8 differences between them of over 0.2 eV (0.68 on average) were 29% off, and 100% had the right sign. So ωB97M-V missed our pass mark (tenfold, with differences under 50% off and 85% right in sign). No transition metal's rate was checked, nor the slowing at low pressure. These rates aren't in the simulation.", "Rh(acac)(cod)": {"fastest_at_400_°C": "Rh(acac)(cod) → Rh(CH3)(cod) + CH3C(O)CHCO", "doubts": ["A cyclic diene can pass its hydrogens to the metal and on to another ligand, or lose them as H2, in several steps, which the total lacks."], "log10 of a ceiling on the calculated channels' forward rate per second at 200, 300 and 400 °C": {"ωB97M-V": [-12.1, -6.2, -2.0], "PBE0-D3(BJ)": [-12.2, -6.2, -2.1], "r²SCAN-D4": [-12.0, -6.1, -1.9], "ωB97M(2)": [-13.1, -7.0, -2.7], "CCSD(T)": [-12.6, -6.6, -2.4]}}, "B2H6": {"fastest_at_400_°C": "BH3 → BH + H2", "doubts": ["These are the rates of the route through single BH3 alone, and neither the vapour's rate nor a ceiling on it: at 300 °C it's mostly oligomers, which may decompose far faster by themselves.", "The splitting of B2H6 isn't counted as decomposition. In ωB97M-V, under 0.1% of the formula units in 10 Pa are single BH3 at 100 °C, and 12.3% at 400 °C. The total lacks their reactions with each other, and the oligomers' own channels."], "log10 of the calculated channels' forward rate per second at 200, 300 and 400 °C": {"ωB97M-V": [-31.9, -23.5, -17.6], "PBE0-D3(BJ)": [-34.6, -25.7, -19.4], "r²SCAN-D4": [-33.9, -25.1, -19.0], "ωB97M(2)": [-32.9, -24.3, -18.2], "CCSD(T)": [-30.6, -22.4, -16.6]}}}}, "simulated_growth": {"about": "Simulated every 25 °C. Growth is the metal's atoms a nm² in the last cycle, and counts from 0.15. It's unlimited, as in chemical vapour deposition, if it's over 30 or if a dose of the precursor by itself still deposits over a quarter as much after 200 to 1,900 s of it, on the shared steps, which lack any traps or routes that this cycle's add. That deposit may then still be changing, by tenfold or more. What one reactant deposits otherwise is named at about that share, and etching is a net loss of the metal. Such rates assume an endless supply of gas. Self-limited growth needn't be saturated, since the cycle may clear the residues that stop a reactant by itself. A window is where growth is self-limited, the metal's share of the deposit is within 9 at.% of the film's, the precursor doesn't go on depositing with its residues, and no foreign solid is named. One is named only if it's favoured at the end of every dose (in unlimited growth, of the precursor's), among the elements and the incomplete set of compounds, nearly all binary, that were calculated. The face also has to hold over one atom a nm² of each of its foreign elements, even if only in whole ligands, so a solid may be favoured within a window too. Of several, the one that gains most for each of its atoms is named, though another may be more stable. All four functionals put every checked deposition from a halide, a carbonyl or RuO4 too far uphill, by about half of its enthalpy's mean size, so a lack of growth, or etching, may be false even where they agree.", "doubt": "In the model all sites are alike, and each fragment and top has the best place that was found, so on this face every site can act as the step's edge, and the terraces have no paths of their own. As the precursor lands, a ligand already lets go of much of its hold on the metal, so its binding includes that, and its first barriers aren't those of the whole molecule. Whether a search finds such a form is partly chance, and can make similar precursors' binding differ by over 2 eV. The precursor's carbon has no sink in the model's main runs, so any that stays shuts the face, and limits the growth by assumption. A lack of deposition by the precursor alone, or a window's upper end, is therefore no sign that it's stable. In the other limit, if its carbon can also become graphite with no barrier, which may be too easy, the precursor alone first goes on depositing at 275 °C in rev-vdW-DF2. Only bare C atoms and chains become graphite, so any other fragments can jam the face, and delay that by over 100 K. Near or below the simulated amounts of B* and C*, DFT's layers rebuild the face or react, so their saturation is unsure, and a real face may go on reacting.", "rev-vdW-DF2": {"outcomes": {"50 °C": "no growth of Rh, with solid C favoured", "75 to 125 °C": "no growth of Rh, with solid B13C2 favoured", "150 to 650 °C": "no growth of Rh, with solid B favoured"}, "°C": [100, 150, 200, 250, 300, 350, 400], "Rh in a cycle": [0, 0, 0, 0, 0, 0, 0], "Rh from the precursor alone, with no sink for its carbon": [0, 0, 0, 0, 0, 0, 0], "Rh from the precursor alone, if its residues can form solids, and its carbon graphite, with no barrier": [0, 0, 0, 0, 3.1, 3.8, 12], "C left in broken ligands by its first dose": [18, 17, 17, 17, 16, 16, 16], "at_400_°C_where_the_cycles_give_no_growth": {"left_on_each_nm2": {"B*": 24, "CCHCC*": 3.1, "C*": 0.93, "CCHC*": 0.61}}}, "r²SCAN+rVV10": {"outcomes": {"50 to 200 °C": "no growth of Rh, with solid B13C2 favoured", "225 to 650 °C": "no growth of Rh, with solid B favoured"}, "°C": [100, 150, 200, 250, 300, 350, 400], "Rh in a cycle": [0, 0, 0, 0, 0, 0, 0], "Rh from the precursor alone, with no sink for its carbon": [0, 0, 0, 0, 0, 0, 0], "Rh from the precursor alone, if its residues can form solids, and its carbon graphite, with no barrier": [0, 0.012, 0, 0, 0, 2.5, 5.1], "C left in broken ligands by its first dose": [18, 18, 16, 16, 16, 16, 16], "at_400_°C_where_the_cycles_give_no_growth": {"left_on_each_nm2": {"B*": 24, "CCHCC*": 2.7, "CCHC*": 1.1, "CCHCHC*": 0.59}}}, "optB88-vdW": {"outcomes": {"50 °C": "no growth of Rh, with solid C favoured", "75 to 175 °C": "no growth of Rh, with solid B13C2 favoured", "200 to 650 °C": "no growth of Rh, with solid B favoured"}, "°C": [100, 150, 200, 250, 300, 350, 400], "Rh in a cycle": [0, 0, 0, 0, 0, 0, 0], "Rh from the precursor alone, with no sink for its carbon": [0, 0, 0, 0, 0, 0, 0], "Rh from the precursor alone, if its residues can form solids, and its carbon graphite, with no barrier": [0, 0, 0, 0.66, 2.9, 4.4, 6.0], "C left in broken ligands by its first dose": [18, 18, 18, 17, 17, 17, 16], "at_400_°C_where_the_cycles_give_no_growth": {"left_on_each_nm2": {"B*": 24, "CCHCC*": 2.5, "CCHC*": 1.3, "C*": 0.74}}}, "RPBE": {"outcomes": {"50 °C": "no growth of Rh, with solid RhB favoured", "75 to 100 °C": "no growth of Rh, with solid B6O favoured", "125 to 650 °C": "no growth of Rh, with solid B favoured"}, "°C": [100, 150, 200, 250, 300, 350, 400], "Rh in a cycle": [0, 0, 0, 0, 0, 0, 0], "Rh from the precursor alone, with no sink for its carbon": [0, 0, 0, 0, 0, 0, 0], "Rh from the precursor alone, if its residues can form solids, and its carbon graphite, with no barrier": [0, 0.0066, 0.0087, 0.011, 0.015, 0.019, 0.024], "C left in broken ligands by its first dose": [3.1, 1.9, 1.6, 1.1, 1.1, 1.1, 1.1], "at_400_°C_where_the_cycles_give_no_growth": {"left_on_each_nm2": {"B*": 24, "C*": 2.0, "C2*": 1.5, "Rh*": 0.079}, "most_limiting_step": "The face is still slowly filling with C, of which the doses remove less than they bring."}}, "rev-vdW-DF2, if every adsorbate crowds every other": {"50 to 500 °C": "no growth of Rh, with solid C favoured", "525 to 650 °C": "no growth of Rh, with solid B13C2 favoured"}}, "one_simulated_cycle": {"about": "Cycle 100 of rev-vdW-DF2's simulation at 400 °C, on each nm². Only the largest amounts are given.", "doses": [{"dose": "Rh(acac)(cod)", "gases_given_off_less_taken_up": {}, "left_after_its_purge": {"B*": 24, "CCHCC*": 3.1, "C*": 0.93, "CCHC*": 0.61, "C2*": 0.43}}, {"dose": "B2H6", "gases_given_off_less_taken_up": {}, "left_after_its_purge": {"B*": 24, "CCHCC*": 3.1, "C*": 0.93, "CCHC*": 0.61, "C2*": 0.43}}]}, "simulated_window_up_to_400_°C": {"rev-vdW-DF2": "none", "r²SCAN+rVV10": "none", "optB88-vdW": "none", "RPBE": "none", "agreement": "No functional has one.", "rev-vdW-DF2, if every adsorbate crowds every other": "none"}}